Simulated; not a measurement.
{"series": "The ions of LaHX2, in the gas", "what_changes": "the ligand X", "about": "These values are gathered from the members' own records, and the series may have further members that aren't given here. A pair of members is compared in the methods that have both. The methods disagree on it if two put it in opposite orders, each by more than any stated margin, and it's otherwise too close to tell if one is within that margin. Signs are counted likewise. A percentage is null where the mean size is within the margin. Agreement between methods doesn't show that they're right.", "quantities": [{"quantity": "the vertical ionisation energy, in eV", "methods_and_checks": ["Single points in PySCF, in a triple-zeta basis with diffuse functions (quadruple zeta for CCSD(T)), on ωB97X-D3(BJ) structures, with a shared spin–orbit shift and, unless the value is vertical, zero-point energy. A member may never have been made. The check that follows covers only the members that are marked as within it. On 24 measured vertical ionisation energies of transition metals' compounds (d⁰ and d¹⁰ halides and oxides, metallocenes and two carbonyls), ωB97M-V is off by a mean of 0.22 eV (2.3%), which passes the limit of 5% that was set beforehand, as do its trends."], "members": [{"member": "LaCp2H (X = Cp)", "ωB97M-V": 8.02, "PBE0-D3(BJ)": 7.62, "r²SCAN-D4": 7.44, "B2GP-PLYP-D3(BJ)": 7.76}, {"member": "LaHEt2 (X = Et)", "note": "LaHEt2 has 2 further La–C contacts at a bonding distance (2.90 Å) and 2 further La–H contacts at a bonding distance (2.46 Å).", "ωB97M-V": 7.88, "PBE0-D3(BJ)": 7.56, "r²SCAN-D4": 7.36, "B2GP-PLYP-D3(BJ)": 7.78, "CCSD(T)": 7.85}, {"member": "LaH(iPr)2 (X = iPr, isopropyl)", "note": "LaH(iPr)2 has 2 further La–C contacts at a bonding distance (2.90 Å) and 4 further La–H contacts at a bonding distance (2.50, 2.70 Å).", "ωB97M-V": 7.21, "PBE0-D3(BJ)": 6.88, "r²SCAN-D4": 6.71, "B2GP-PLYP-D3(BJ)": 7.02, "CCSD(T)": 7.13}, {"member": "LaH(tBu)2 (X = tBu, tert-butyl)", "note": "LaH(tBu)2 has 2 further La–C contacts at a bonding distance (2.88, 2.90 Å) and 2 further La–H contacts at a bonding distance (2.54, 2.55 Å).", "ωB97M-V": 7.02, "PBE0-D3(BJ)": 6.73, "r²SCAN-D4": 6.56, "B2GP-PLYP-D3(BJ)": 6.95}, {"member": "LaH(vinyl)2 (X = vinyl, vinyl)", "note": "LaH(vinyl)2 has 2 further La–C contacts at a bonding distance (2.77 Å) and 2 further La–H contacts at a bonding distance (2.44 Å).", "ωB97M-V": 8.5, "PBE0-D3(BJ)": 8.13, "r²SCAN-D4": 7.87, "B2GP-PLYP-D3(BJ)": 8.26, "CCSD(T)": 8.34}, {"member": "LaHCl2 (X = Cl)", "ωB97M-V": 9.61, "PBE0-D3(BJ)": 9.34, "r²SCAN-D4": 9.17, "B2GP-PLYP-D3(BJ)": 9.38, "CCSD(T)": 9.48}, {"member": "LaH(NHMe)2 (X = NHMe, methylamido)", "ωB97M-V": 8.09, "PBE0-D3(BJ)": 7.6, "r²SCAN-D4": 7.31, "B2GP-PLYP-D3(BJ)": 8.05, "CCSD(T)": 8.08}, {"member": "LaH(NMe2)2 (X = NMe2, dimethylamido)", "ωB97M-V": 7.61, "PBE0-D3(BJ)": 7.16, "r²SCAN-D4": 6.91, "B2GP-PLYP-D3(BJ)": 7.58, "CCSD(T)": 7.63}, {"member": "LaH(NEtMe)2 (X = NEtMe, ethylmethylamido)", "note": "LaH(NEtMe)2 has 1 further La–H contact at a bonding distance (2.72 Å).", "ωB97M-V": 7.48, "PBE0-D3(BJ)": 7.05, "r²SCAN-D4": 6.81, "B2GP-PLYP-D3(BJ)": 7.45}, {"member": "LaH(OMe)2 (X = OMe, methoxo)", "ωB97M-V": 8.34, "PBE0-D3(BJ)": 8.0, "r²SCAN-D4": 7.73, "B2GP-PLYP-D3(BJ)": 8.07, "CCSD(T)": 8.17}, {"member": "LaH(OEt)2 (X = OEt, ethoxo)", "ωB97M-V": 8.29, "PBE0-D3(BJ)": 7.94, "r²SCAN-D4": 7.66, "B2GP-PLYP-D3(BJ)": 8.01, "CCSD(T)": 8.12}, {"member": "LaH(OiPr)2 (X = OiPr, isopropoxo)", "ωB97M-V": 8.24, "PBE0-D3(BJ)": 7.89, "r²SCAN-D4": 7.62, "B2GP-PLYP-D3(BJ)": 7.96}], "agreement": {"margin": 0.05, "all methods": {"on_each_member's_sign": {"agree": 12, "disagree": 0}, "on_each_pair's_order": {"agree": 58, "disagree": 2, "too_close_to_tell": 6}}, "PBE0-D3(BJ) against ωB97M-V": {"on_each_member's_sign": {"agree": 12, "disagree": 0}, "on_each_pair's_order": {"agree": 62, "disagree": 0, "too_close_to_tell": 4}, "mean_difference": -0.366, "mean_absolute_difference_as_percent_of_the_mean_size": 4.6, "mean_absolute_difference_in_changes_between_members_as_percent_of_their_mean_size": 10.0}, "r²SCAN-D4 against ωB97M-V": {"on_each_member's_sign": {"agree": 12, "disagree": 0}, "on_each_pair's_order": {"agree": 62, "disagree": 1, "too_close_to_tell": 3}, "mean_difference": -0.595, "mean_absolute_difference_as_percent_of_the_mean_size": 7.4, "mean_absolute_difference_in_changes_between_members_as_percent_of_their_mean_size": 15.4}, "B2GP-PLYP-D3(BJ) against ωB97M-V": {"on_each_member's_sign": {"agree": 12, "disagree": 0}, "on_each_pair's_order": {"agree": 60, "disagree": 1, "too_close_to_tell": 5}, "mean_difference": -0.168, "mean_absolute_difference_as_percent_of_the_mean_size": 2.1, "mean_absolute_difference_in_changes_between_members_as_percent_of_their_mean_size": 15.8}, "CCSD(T) against ωB97M-V": {"on_each_member's_sign": {"agree": 8, "disagree": 0}, "on_each_pair's_order": {"agree": 26, "disagree": 0, "too_close_to_tell": 2}, "mean_difference": -0.0912, "mean_absolute_difference_as_percent_of_the_mean_size": 1.2, "mean_absolute_difference_in_changes_between_members_as_percent_of_their_mean_size": 11.3}}}, {"quantity": "the adiabatic ionisation energy, in eV", "methods_and_checks": ["Single points in PySCF, in a triple-zeta basis with diffuse functions (quadruple zeta for CCSD(T)), on ωB97X-D3(BJ) structures, with a shared spin–orbit shift and, unless the value is vertical, zero-point energy. A member may never have been made. Each ion has the lowest form that any start reached. Other isomers weren't searched for, and may lie lower. The check that follows covers only the members that are marked as within it. On 23 measured adiabatic ionisation energies of transition metals' compounds (small oxides, carbonyls, Cp compounds and three monofluorides), ωB97M-V is off by a mean of 0.22 eV (2.9%), which passes the limit of 5% that was set beforehand, as do its trends."], "members": [{"member": "LaCp2H (X = Cp)", "note": "LaCp2H⁺ has 1 new C–H contact at a bonding distance (1.13 Å). So this value isn't comparable with an intact ion's.", "ωB97M-V": 6.58, "PBE0-D3(BJ)": 6.32, "r²SCAN-D4": 6.34, "B2GP-PLYP-D3(BJ)": 6.52}, {"member": "LaHEt2 (X = Et)", "note": "LaHEt2 has 2 further La–C contacts at a bonding distance (2.90 Å) and 2 further La–H contacts at a bonding distance (2.46 Å).", "ωB97M-V": 6.92, "PBE0-D3(BJ)": 6.84, "r²SCAN-D4": 6.73, "B2GP-PLYP-D3(BJ)": 6.84, "CCSD(T)": 6.91}, {"member": "LaH(iPr)2 (X = iPr, isopropyl)", "note": "LaH(iPr)2 has 2 further La–C contacts at a bonding distance (2.90 Å) and 4 further La–H contacts at a bonding distance (2.50, 2.70 Å).", "ωB97M-V": 6.44, "PBE0-D3(BJ)": 6.31, "r²SCAN-D4": 6.21, "B2GP-PLYP-D3(BJ)": 6.38, "CCSD(T)": 6.46}, {"member": "LaH(tBu)2 (X = tBu, tert-butyl)", "note": "LaH(tBu)2 has 2 further La–C contacts at a bonding distance (2.88, 2.90 Å) and 2 further La–H contacts at a bonding distance (2.54, 2.55 Å).", "ωB97M-V": 6.14, "PBE0-D3(BJ)": 5.99, "r²SCAN-D4": 5.9, "B2GP-PLYP-D3(BJ)": 6.09}, {"member": "LaH(vinyl)2 (X = vinyl, vinyl)", "note": "LaH(vinyl)2 has 2 further La–C contacts at a bonding distance (2.77 Å) and 2 further La–H contacts at a bonding distance (2.44 Å). LaH(vinyl)2⁺ has 1 new C–C contact at a bonding distance (1.42 Å). So this value isn't comparable with an intact ion's.", "ωB97M-V": 5.05, "PBE0-D3(BJ)": 4.73, "r²SCAN-D4": 4.78, "B2GP-PLYP-D3(BJ)": 4.94, "CCSD(T)": 5.06}, {"member": "LaHCl2 (X = Cl)", "ωB97M-V": 8.8, "PBE0-D3(BJ)": 8.59, "r²SCAN-D4": 8.59, "B2GP-PLYP-D3(BJ)": 8.56, "CCSD(T)": 8.74}, {"member": "LaH(NHMe)2 (X = NHMe, methylamido)", "note": "LaH(NHMe)2⁺ has 1 new N–H contact at a bonding distance (1.02 Å). So this value isn't comparable with an intact ion's.", "ωB97M-V": 6.02, "PBE0-D3(BJ)": 5.86, "r²SCAN-D4": 5.85, "B2GP-PLYP-D3(BJ)": 5.87, "CCSD(T)": 5.95}, {"member": "LaH(NMe2)2 (X = NMe2, dimethylamido)", "ωB97M-V": 6.89, "PBE0-D3(BJ)": 6.71, "r²SCAN-D4": 6.56, "B2GP-PLYP-D3(BJ)": 6.87, "CCSD(T)": 6.93}, {"member": "LaH(NEtMe)2 (X = NEtMe, ethylmethylamido)", "note": "LaH(NEtMe)2 has 1 further La–H contact at a bonding distance (2.72 Å).", "ωB97M-V": 6.75, "PBE0-D3(BJ)": 6.6, "r²SCAN-D4": 6.47, "B2GP-PLYP-D3(BJ)": 6.74}, {"member": "LaH(OMe)2 (X = OMe, methoxo)", "note": "LaH(OMe)2⁺ has 1 new O–H contact at a bonding distance (0.96 Å). So this value isn't comparable with an intact ion's.", "ωB97M-V": 6.98, "PBE0-D3(BJ)": 6.83, "r²SCAN-D4": 6.84, "B2GP-PLYP-D3(BJ)": 6.82, "CCSD(T)": 6.9}, {"member": "LaH(OEt)2 (X = OEt, ethoxo)", "note": "LaH(OEt)2⁺ has 1 new O–H contact at a bonding distance (0.97 Å). So this value isn't comparable with an intact ion's.", "ωB97M-V": 6.85, "PBE0-D3(BJ)": 6.69, "r²SCAN-D4": 6.7, "B2GP-PLYP-D3(BJ)": 6.7, "CCSD(T)": 6.79}, {"member": "LaH(OiPr)2 (X = OiPr, isopropoxo)", "note": "LaH(OiPr)2⁺ has 1 new O–H contact at a bonding distance (0.97 Å). So this value isn't comparable with an intact ion's.", "ωB97M-V": 6.76, "PBE0-D3(BJ)": 6.59, "r²SCAN-D4": 6.6, "B2GP-PLYP-D3(BJ)": 6.61}], "agreement": {"margin": 0.05, "all methods": {"on_each_member's_sign": {"agree": 12, "disagree": 0}, "on_each_pair's_order": {"agree": 56, "disagree": 2, "too_close_to_tell": 8}}, "PBE0-D3(BJ) against ωB97M-V": {"on_each_member's_sign": {"agree": 12, "disagree": 0}, "on_each_pair's_order": {"agree": 61, "disagree": 0, "too_close_to_tell": 5}, "mean_difference": -0.177, "mean_absolute_difference_as_percent_of_the_mean_size": 2.6, "mean_absolute_difference_in_changes_between_members_as_percent_of_their_mean_size": 7.6}, "r²SCAN-D4 against ωB97M-V": {"on_each_member's_sign": {"agree": 12, "disagree": 0}, "on_each_pair's_order": {"agree": 60, "disagree": 0, "too_close_to_tell": 6}, "mean_difference": -0.218, "mean_absolute_difference_as_percent_of_the_mean_size": 3.3, "mean_absolute_difference_in_changes_between_members_as_percent_of_their_mean_size": 7.8}, "B2GP-PLYP-D3(BJ) against ωB97M-V": {"on_each_member's_sign": {"agree": 12, "disagree": 0}, "on_each_pair's_order": {"agree": 60, "disagree": 0, "too_close_to_tell": 6}, "mean_difference": -0.103, "mean_absolute_difference_as_percent_of_the_mean_size": 1.5, "mean_absolute_difference_in_changes_between_members_as_percent_of_their_mean_size": 9.0}, "CCSD(T) against ωB97M-V": {"on_each_member's_sign": {"agree": 8, "disagree": 0}, "on_each_pair's_order": {"agree": 24, "disagree": 0, "too_close_to_tell": 4}, "mean_difference": -0.0262, "mean_absolute_difference_as_percent_of_the_mean_size": 0.6, "mean_absolute_difference_in_changes_between_members_as_percent_of_their_mean_size": 4.8}}}, {"quantity": "the adiabatic electron affinity, in eV", "methods_and_checks": ["Single points in PySCF, in a triple-zeta basis with diffuse functions (quadruple zeta for CCSD(T)), on ωB97X-D3(BJ) structures, with a shared spin–orbit shift and, unless the value is vertical, zero-point energy. A member may never have been made. Each ion has the lowest form that any start reached. Other isomers weren't searched for, and may lie lower. The check that follows covers only the members that are marked as within it. On 36 measured adiabatic electron affinities of transition metals' compounds (mostly oxides and carbonyls, with only two halides), ωB97M-V is off by a mean of 0.20 eV (9.8%), which passes the limit of 12% that was set beforehand, as do its trends."], "members": [{"member": "LaCp2H (X = Cp)", "ωB97M-V": 0.39, "PBE0-D3(BJ)": 0.54, "r²SCAN-D4": 0.61, "B2GP-PLYP-D3(BJ)": 0.49}, {"member": "LaHEt2 (X = Et)", "note": "LaHEt2 has 2 further La–C contacts at a bonding distance (2.90 Å) and 2 further La–H contacts at a bonding distance (2.46 Å).", "ωB97M-V": 0.31, "PBE0-D3(BJ)": 0.43, "r²SCAN-D4": 0.46, "B2GP-PLYP-D3(BJ)": 0.41, "CCSD(T)": 0.49}, {"member": "LaH(iPr)2 (X = iPr, isopropyl)", "note": "LaH(iPr)2 has 2 further La–C contacts at a bonding distance (2.90 Å) and 4 further La–H contacts at a bonding distance (2.50, 2.70 Å). LaH(iPr)2⁻ has 1 stretched or broken La–H bond (3.85 Å). So this value isn't comparable with an intact ion's.", "ωB97M-V": 0.27, "PBE0-D3(BJ)": 0.41, "r²SCAN-D4": 0.44, "B2GP-PLYP-D3(BJ)": 0.38, "CCSD(T)": 0.46}, {"member": "LaH(tBu)2 (X = tBu, tert-butyl)", "note": "LaH(tBu)2 has 2 further La–C contacts at a bonding distance (2.88, 2.90 Å) and 2 further La–H contacts at a bonding distance (2.54, 2.55 Å).", "ωB97M-V": 0.44, "PBE0-D3(BJ)": 0.57, "r²SCAN-D4": 0.63, "B2GP-PLYP-D3(BJ)": 0.55}, {"member": "LaH(vinyl)2 (X = vinyl, vinyl)", "note": "LaH(vinyl)2 has 2 further La–C contacts at a bonding distance (2.77 Å) and 2 further La–H contacts at a bonding distance (2.44 Å).", "ωB97M-V": 0.43, "PBE0-D3(BJ)": 0.57, "r²SCAN-D4": 0.58, "B2GP-PLYP-D3(BJ)": 0.55, "CCSD(T)": 0.6}, {"member": "LaHCl2 (X = Cl)", "ωB97M-V": 1.15, "PBE0-D3(BJ)": 1.26, "r²SCAN-D4": 1.29, "B2GP-PLYP-D3(BJ)": 1.25, "CCSD(T)": 1.29}, {"member": "LaH(NHMe)2 (X = NHMe, methylamido)", "ωB97M-V": 0.25, "PBE0-D3(BJ)": 0.4, "r²SCAN-D4": 0.43, "B2GP-PLYP-D3(BJ)": 0.37, "CCSD(T)": 0.42}, {"member": "LaH(NMe2)2 (X = NMe2, dimethylamido)", "ωB97M-V": 0.29, "PBE0-D3(BJ)": 0.44, "r²SCAN-D4": 0.47, "B2GP-PLYP-D3(BJ)": 0.39, "CCSD(T)": 0.45}, {"member": "LaH(NEtMe)2 (X = NEtMe, ethylmethylamido)", "note": "LaH(NEtMe)2 has 1 further La–H contact at a bonding distance (2.72 Å).", "ωB97M-V": 0.32, "PBE0-D3(BJ)": 0.46, "r²SCAN-D4": 0.51, "B2GP-PLYP-D3(BJ)": 0.42}, {"member": "LaH(OMe)2 (X = OMe, methoxo)", "ωB97M-V": 0.41, "PBE0-D3(BJ)": 0.57, "r²SCAN-D4": 0.57, "B2GP-PLYP-D3(BJ)": 0.51, "CCSD(T)": 0.55}, {"member": "LaH(OEt)2 (X = OEt, ethoxo)", "ωB97M-V": 0.43, "PBE0-D3(BJ)": 0.58, "r²SCAN-D4": 0.59, "B2GP-PLYP-D3(BJ)": 0.53, "CCSD(T)": 0.58}, {"member": "LaH(OiPr)2 (X = OiPr, isopropoxo)", "ωB97M-V": 0.45, "PBE0-D3(BJ)": 0.6, "r²SCAN-D4": 0.61, "B2GP-PLYP-D3(BJ)": 0.55}], "agreement": {"margin": 0.05, "all methods": {"on_each_member's_sign": {"agree": 12, "disagree": 0}, "on_each_pair's_order": {"agree": 41, "disagree": 0, "too_close_to_tell": 25}}, "PBE0-D3(BJ) against ωB97M-V": {"on_each_member's_sign": {"agree": 12, "disagree": 0}, "on_each_pair's_order": {"agree": 43, "disagree": 0, "too_close_to_tell": 23}, "mean_difference": 0.141, "mean_absolute_difference_as_percent_of_the_mean_size": 32.9, "mean_absolute_difference_in_changes_between_members_as_percent_of_their_mean_size": 7.8}, "r²SCAN-D4 against ωB97M-V": {"on_each_member's_sign": {"agree": 12, "disagree": 0}, "on_each_pair's_order": {"agree": 42, "disagree": 0, "too_close_to_tell": 24}, "mean_difference": 0.171, "mean_absolute_difference_as_percent_of_the_mean_size": 39.9, "mean_absolute_difference_in_changes_between_members_as_percent_of_their_mean_size": 12.5}, "B2GP-PLYP-D3(BJ) against ωB97M-V": {"on_each_member's_sign": {"agree": 12, "disagree": 0}, "on_each_pair's_order": {"agree": 42, "disagree": 0, "too_close_to_tell": 24}, "mean_difference": 0.105, "mean_absolute_difference_as_percent_of_the_mean_size": 24.5, "mean_absolute_difference_in_changes_between_members_as_percent_of_their_mean_size": 3.8}, "CCSD(T) against ωB97M-V": {"on_each_member's_sign": {"agree": 8, "disagree": 0}, "on_each_pair's_order": {"agree": 20, "disagree": 0, "too_close_to_tell": 8}, "mean_difference": 0.163, "mean_absolute_difference_as_percent_of_the_mean_size": 36.7, "mean_absolute_difference_in_changes_between_members_as_percent_of_their_mean_size": 8.1}}}, {"quantity": "the peak of the total cross section for ionisation by electrons, in Å²", "methods_and_checks": ["The binary-encounter-Bethe (BEB) model, on PySCF's Hartree–Fock orbitals with its threshold moved to DFT's ionisation energy, or on G₀W₀'s levels from ωB97X-D3(BJ). Both have core potentials beyond Ne. On 1 measured peak cross section of a transition metal's compound, BEB on Hartree–Fock's levels is off by 0.30 Å² (2.0%), but that is too few to judge."], "members": [{"member": "LaCp2H (X = Cp)", "BEB on Hartree–Fock's levels": 27.7, "BEB on G₀W₀'s levels": 31.3}, {"member": "LaHEt2 (X = Et)", "note": "LaHEt2 has 2 further La–C contacts at a bonding distance (2.90 Å) and 2 further La–H contacts at a bonding distance (2.46 Å).", "BEB on Hartree–Fock's levels": 18.5, "BEB on G₀W₀'s levels": 20.3}, {"member": "LaH(iPr)2 (X = iPr, isopropyl)", "note": "LaH(iPr)2 has 2 further La–C contacts at a bonding distance (2.90 Å) and 4 further La–H contacts at a bonding distance (2.50, 2.70 Å).", "BEB on Hartree–Fock's levels": 23.3, "BEB on G₀W₀'s levels": 26.4}, {"member": "LaH(tBu)2 (X = tBu, tert-butyl)", "note": "LaH(tBu)2 has 2 further La–C contacts at a bonding distance (2.88, 2.90 Å) and 2 further La–H contacts at a bonding distance (2.54, 2.55 Å).", "BEB on Hartree–Fock's levels": 28.4, "BEB on G₀W₀'s levels": 32.3}, {"member": "LaH(vinyl)2 (X = vinyl, vinyl)", "note": "LaH(vinyl)2 has 2 further La–C contacts at a bonding distance (2.77 Å) and 2 further La–H contacts at a bonding distance (2.44 Å).", "BEB on Hartree–Fock's levels": 16.4, "BEB on G₀W₀'s levels": 18.2}, {"member": "LaHCl2 (X = Cl)", "BEB on Hartree–Fock's levels": 12.2, "BEB on G₀W₀'s levels": 13.6}, {"member": "LaH(NHMe)2 (X = NHMe, methylamido)", "BEB on Hartree–Fock's levels": 17.0, "BEB on G₀W₀'s levels": 19.2}, {"member": "LaH(NMe2)2 (X = NMe2, dimethylamido)", "BEB on Hartree–Fock's levels": 22.0, "BEB on G₀W₀'s levels": 25.0}, {"member": "LaH(NEtMe)2 (X = NEtMe, ethylmethylamido)", "note": "LaH(NEtMe)2 has 1 further La–H contact at a bonding distance (2.72 Å).", "BEB on Hartree–Fock's levels": 27.0, "BEB on G₀W₀'s levels": 30.8}, {"member": "LaH(OMe)2 (X = OMe, methoxo)", "BEB on Hartree–Fock's levels": 14.7, "BEB on G₀W₀'s levels": 16.9}, {"member": "LaH(OEt)2 (X = OEt, ethoxo)", "BEB on Hartree–Fock's levels": 19.8, "BEB on G₀W₀'s levels": 22.7}, {"member": "LaH(OiPr)2 (X = OiPr, isopropoxo)", "BEB on Hartree–Fock's levels": 24.8, "BEB on G₀W₀'s levels": 28.4}], "agreement": {"BEB on G₀W₀'s levels against BEB on Hartree–Fock's levels": {"on_each_member's_sign": {"agree": 12, "disagree": 0}, "on_each_pair's_order": {"agree": 66, "disagree": 0}, "mean_difference": 2.77, "mean_absolute_difference_as_percent_of_the_mean_size": 13.2, "mean_absolute_difference_in_changes_between_members_as_percent_of_their_mean_size": 16.0}}}, {"quantity": "the mean static electronic polarisability, in Å³", "methods_and_checks": ["ωB97M-V without its VV10 term, in PySCF, with all electrons in x2c-TZVPPall and diffuse functions. The polarisability is the electronic part alone, from the dipole in small static fields. The check that follows covers only the members that are marked as within it. On 16 measured polarisabilities (of hydrides, halides, three metallocenes and OsO4), ωB97M-V is off by a mean of 0.31 Å³ (3.6%), which passes the limit of 6% that was set beforehand, as do its trends."], "members": [{"member": "LaCp2H (X = Cp)", "ωB97M-V": 22.9}, {"member": "LaHEt2 (X = Et)", "note": "LaHEt2 has 2 further La–C contacts at a bonding distance (2.90 Å) and 2 further La–H contacts at a bonding distance (2.46 Å).", "ωB97M-V": 16.4}, {"member": "LaH(iPr)2 (X = iPr, isopropyl)", "note": "LaH(iPr)2 has 2 further La–C contacts at a bonding distance (2.90 Å) and 4 further La–H contacts at a bonding distance (2.50, 2.70 Å).", "ωB97M-V": 20.3}, {"member": "LaH(tBu)2 (X = tBu, tert-butyl)", "note": "LaH(tBu)2 has 2 further La–C contacts at a bonding distance (2.88, 2.90 Å) and 2 further La–H contacts at a bonding distance (2.54, 2.55 Å).", "ωB97M-V": 24.7}, {"member": "LaH(vinyl)2 (X = vinyl, vinyl)", "note": "LaH(vinyl)2 has 2 further La–C contacts at a bonding distance (2.77 Å) and 2 further La–H contacts at a bonding distance (2.44 Å).", "ωB97M-V": 15.0}, {"member": "LaHCl2 (X = Cl)", "ωB97M-V": 11.6}, {"member": "LaH(NHMe)2 (X = NHMe, methylamido)", "ωB97M-V": 14.8}, {"member": "LaH(NMe2)2 (X = NMe2, dimethylamido)", "ωB97M-V": 19.2}, {"member": "LaH(NEtMe)2 (X = NEtMe, ethylmethylamido)", "note": "LaH(NEtMe)2 has 1 further La–H contact at a bonding distance (2.72 Å).", "ωB97M-V": 22.7}, {"member": "LaH(OMe)2 (X = OMe, methoxo)", "ωB97M-V": 13.1}, {"member": "LaH(OEt)2 (X = OEt, ethoxo)", "ωB97M-V": 16.8}, {"member": "LaH(OiPr)2 (X = OiPr, isopropoxo)", "ωB97M-V": 20.4}]}]}